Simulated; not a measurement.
{"fragment": "Ti(CH3CH(CH2)CH3)I3", "formula": "TiC4H9I3", "abbreviations": {"CH3CH(CH2)CH3": "isobutyl, C4H9"}, "face": "γ-TiAl(110)", "about": "Part of a network of reactions for the thermal atomic layer deposition of TiAl on itself. The slab was cut from the crystal at rev-vdW-DF2's lattice (a = 2.808, c = 4.064 Å), and is 8.4 Å thick, with its lowest 57% of atoms held and Al outermost. Its indices are those of the usual four-atom cell, whose a is √2 times that one. In rev-vdW-DF2 it had the lowest surface energy, by only 1 to 3%, of 8 endings of 5 low-index faces that aren't polar, each in its smallest cell, at chemical potentials midway between those of the film's equilibria with its two neighbouring solids. In rev-vdW-DF2's tests of this slab with Cl, CO and an adatom, a finer k-mesh than the energies' moved an energy of adsorption by up to 0.02 eV (1.3%), a wider cell (where the site was the same) by 0.02 eV (1.4%), and more held layers by 0.09 eV (6.0%), where the percentages are of those energies' mean size. The film is taken to be this form of the crystal, though it may grow in another, or be amorphous. The clean slab has no moment in rev-vdW-DF2, but r²SCAN+rVV10 has a magnetic state that is 5 meV an atom lower, which isn't used.", "method": "Plane-wave PAW DFT. rev-vdW-DF2 made the structures and vibrations, from starts that learned potentials proposed, and r²SCAN+rVV10, optB88-vdW and RPBE are single points on those structures. optB88-vdW is close kin to rev-vdW-DF2, so their agreement shows little, and RPBE has no dispersion, so it binds large fragments too weakly. A star marks what is adsorbed. Each fragment is alone in its cell on a clean face, where a film that grows is crowded and rough. Energies are electronic, with no zero-point energy unless they say so. The slab is Al48Ti36, with its lowest 48 atoms held, in a cell of 1.37 nm² by 27.5 Å, with a dipole correction. Its k-mesh is 2×2 shifted for structures and 3×3 for energies, which are extrapolated from a Gaussian smearing of 0.2 eV. Each energy had a search for lower electronic states. rev-vdW-DF2's also tested for a magnet, and the other methods have spin only where it found one. Free molecules and solids were relaxed in rev-vdW-DF2 too, in cells and meshes of their own, and each method has one cutoff for them and the slab. Atoms count as bonded within 1.22 times the sum of their covalent radii plus 0.1 Å, and hollows of different stacking aren't told apart. Wavenumbers are with the slab held still, so by the reduced mass the stretch of a bond to one of its atoms is too low, by up to about half where that atom is much the lighter.", "search": "The learned potential PET-MAD relaxed 112 starts, which were made by docking it at random sites. It then tried 96 changes to the lowest. Another learned potential relaxed 144 more starts. DFT relaxed 5 of the proposed structures.", "known_errors": ["Against 9 binding energies of H, O and small molecules on Ru, Rh and Ir, derived from measurements, the mean absolute error was 0.33 eV (29% of the mean size) in rev-vdW-DF2, 0.49 (43%) in r²SCAN+rVV10, 0.33 (29%) in optB88-vdW and 0.29 (25%) in RPBE. In rev-vdW-DF2, all of them were too strong. RPBE's error is mostly that of NH₃ and two alkanes, which it binds too weakly or not at all. In rev-vdW-DF2, 7 differences between them of over 0.2 eV (0.61 on average) were 25% off, and 100% had the right sign. So rev-vdW-DF2 missed our pass mark (0.2 eV and 25%, with differences under 50% off and 85% right in sign). Trends between faces are barely tested. No measured case had a halogen, a precursor or a large ligand, or was on Mo or a compound.", "In all 26 whole reactions that were checked against tabulated enthalpies (of metal halides, carbonyls and RuO₄), all four methods put the way from the gaseous precursor to the film too far uphill, by a mean 1.6 to 1.9 eV a molecule (47% to 57% of the mean size). Their spread doesn't show this error, and how it's shared among the steps is unknown.", "A random 75 early fragments were searched again, about three times as hard and from another seed. In rev-vdW-DF2 that found a state over 0.1 eV lower (3% of a mean formation energy) in 6 of them, by at most 0.8 eV. The larger ones among them had had about 50 to 65 starts on PET-MAD, where later ones have 112."], "first_starts_that_became_something_else_on_PET-MAD": {"Ti(CH3CH(CH2)CH3)I2* + I*": 14}, "formation_energy_eV": {"reaction": "Ti(solid) + 4 CH4(g) + 3 HI(g) → Ti(CH3CH(CH2)CH3)I3* + 5 H2(g)", "rev-vdW-DF2": -3.17, "r²SCAN+rVV10": -3.22, "optB88-vdW": -3.42, "RPBE": -0.79, "range": "2.63 eV, 99% of their mean size (0.25 eV without RPBE)", "signs": "agree"}, "in_rev-vdW-DF2": {"bonded": "Ti to 4 Al and 1 Ti; C to 1 Al; I to 1 Al (×3)", "bonds_to_the_slab_Å": {"Ti1–Ti(s)": [2.74], "Ti1–Al(s)": [2.75, 2.93, 2.98, 3.01], "C2–Al(s)": [2.15], "I15–Al(s)": [2.72], "I16–Al(s)": [2.79], "I17–Al(s)": [2.75]}, "own_bonds_Å": {"Ti1–C2": 2.47, "Ti1–H4": 2.08, "C2–C5": 1.55, "C5–C7": 1.53, "C5–C11": 1.53, "Ti1–I15": 2.92, "Ti1–I16": 2.85, "Ti1–I17": 2.92}, "bader_charge_e": -1.55, "bader_charges_e": {"Ti1": 1.06, "C2": -0.66, "C5": 0.07, "C7": 0.02, "C11": 0.0, "I15": -0.65, "I16": -0.6, "I17": -0.62}, "work_function_eV": {"clean": 4.29, "with_it": 4.4}, "d_band_centre_of_the_bonded_atoms_when_clean_eV": 1.13, "largest_move_of_a_slab_atom_Å": 0.28, "poses_and_their_eV_above_it_on_the_structures_mesh": [["Ti to 4 Al and 1 Ti; C to 1 Al; I to 1 Al (×3)", 0.0], ["Ti to 4 Al and 1 Ti; C to 1 Al; I to 1 Al (×3)", 0.23]], "structure_Å": "Ti1 0.00 0.00 1.57; C2 -1.92 1.30 2.43; H3 -2.85 0.73 2.57; H4 -1.21 0.74 3.09; C5 -2.08 2.69 3.09; H6 -1.43 3.43 2.56; C7 -1.65 2.66 4.56; H8 -2.29 1.96 5.12; H9 -1.76 3.66 5.02; H10 -0.61 2.34 4.68; C11 -3.54 3.17 3.01; H12 -4.18 2.49 3.58; H13 -3.64 4.18 3.42; H14 -3.91 3.19 1.97; I15 2.09 -1.61 2.83; I16 1.56 2.14 2.63; I17 -1.67 -2.11 2.71; Ti(s) 0.05 -0.06 -1.17; Al(s) -2.03 -1.47 0.06; Al(s) 2.20 -1.45 0.12; Al(s) -2.01 1.36 0.27; Al(s) 2.19 1.32 0.05"}, "run_times": ["a search for a fragment's poses with the learned potential PET-MAD (101 atoms): 729 s on 16 vCPUs (AMD EPYC).", "relaxations with a learned potential, and not DFT (101 atoms): 26 s on one shared H100.", "rev-vdW-DF2 relaxation of a slab, 6 runs (84 to 101 atoms): 24 to 523 s each on 16 vCPUs (AMD EPYC, Intel Xeon).", "rev-vdW-DF2 single point on a slab, with a search for lower electronic states, 3 runs (84 to 101 atoms): 22 to 429 s each on 16 vCPUs (AMD EPYC, Intel Xeon).", "r²SCAN+rVV10 single point on a slab, with a search for lower electronic states, 2 runs (84 to 101 atoms): 122 to 153 s each on 16 vCPUs (AMD EPYC).", "optB88-vdW single point on a slab, with a search for lower electronic states, 2 runs (84 to 101 atoms): 37 to 122 s each on 16 vCPUs (AMD EPYC, Intel Xeon).", "RPBE single point on a slab, with a search for lower electronic states, 2 runs (84 to 101 atoms): 27 to 110 s each on 16 vCPUs (AMD EPYC, Intel Xeon).", "rev-vdW-DF2 force constants of an adsorbate by finite differences in the DFT code, 3 runs (101 atoms): 466 to 1,138 s each on 16 vCPUs (AMD EPYC, Intel Xeon)."]}